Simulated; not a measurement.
{"formula": "LaIn", "space_group": "Cmcm", "property": "orbital make-up of the electronic states", "method": {"name": "r²SCAN, with Löwdin's projections of the states", "program": "our DFT code", "known_error": "In our tests on 61 crystals, our DFT code and VASP agreed within 0.05 eV on a centre and 1 point on a share nine times in ten, but another choice of orbitals often changes a share by 10 to 60% of itself, and typically moves a centre by 0.1 eV, or by 0.3 for an early metal's d and 0.7 for a metal's p."}, "notes": ["Our DFT code projects the states on free atoms' orbitals, made orthogonal by Löwdin's method, and our own script averages over energy, so counts and shares are approximate.", "A shell's centre is the mean energy of the middle 80% of its filled states, over all its element's atoms, and its marks are the means around their 10% and 90% points. Its count includes its share of the bonds, so a formally empty shell has one too.", "Energies are from the Fermi level, and states are counted down to −12 eV, or −17 for La 5d, In 5s and In 5p. A shell may have gaps between its marks, so its centre is a mean and needn't be a level. Weight in a distant band can pull a mark far out, and the centre too.", "Densities of states are of both spins, and are converged to about 5%, except beside narrow peaks and in dips. Those at the Fermi level are averaged over about 0.1 eV, so beside a steep edge they take in its tail.", "The rest of the states lies in shells that aren't named, such as most elements' outer s, or in no orbital, as between the atoms. Most metals' empty p shells aren't projected on, so their neighbours' counts and shares take in part of that weight.", "The d shell of La is wide enough to take in part of the neighbours' states, so its weight in the filled states and at the Fermi level can be too high.", "The f shell of La is empty in the free atom, so its count is mixed in from other states, and its weight in the filled states and at the Fermi level depends much on the projection.", "These states are calculated without spin–orbit coupling, which would split In 5p."], "caution": "The crystal's structure or ground state is in some doubt; see the notes after the results.", "structure": {"cell": {"a": 9.621, "b": 8.196, "c": 6.112}, "sites": [["La", "8g", 0.1817, 0.3335, 0.25], ["In", "4a", 0, 0, 0], ["In", "4c", 0, 0.6768, 0.25]], "relaxed_in": "r²SCAN", "starting_structure": "a calculated one from the Alexandria database"}, "values": {"filled_shells": {"La 5d": {"electrons_per_atom": 2.2, "centre_eV": -1.58, "lower_mark_eV": -5.0, "upper_mark_eV": -0.4}, "La 4f": {"electrons_per_atom": 0.1, "centre_eV": -1.02, "lower_mark_eV": -3.2, "upper_mark_eV": -0.2}, "In 5s": {"electrons_per_atom": 1.1, "centre_eV": -5.52, "lower_mark_eV": -7.4, "upper_mark_eV": -3.0}, "In 5p": {"electrons_per_atom": 2.1, "centre_eV": -1.93, "lower_mark_eV": -5.5, "upper_mark_eV": -0.6}}, "states_at_the_fermi_level_per_eV_per_atom": 0.42, "mean_states_per_eV_per_atom_in_ranges_from_the_fermi_level": {"−1.5 to 0 eV": 0.8, "−0.3 to 0 eV": 0.47, "0 to 0.3 eV": 0.8, "0 to 1.5 eV": 1.27}, "shares_at_the_fermi_level_percent": {"La 5d": 61, "In 5p": 22, "La 4f": 7, "In 5s": 3, "the rest": 6}, "states_at_the_fermi_level_per_eV_per_atom_of_its_element": {"La 5d": 0.52, "La 4f": 0.061, "In 5s": 0.026, "In 5p": 0.19}}, "ground_state": {"method": "r²SCAN", "program": "our DFT code", "energy_above_hull_meV_per_atom": 26, "magnetic_order": "none"}, "notes_on_the_results": {"notes": ["Within 1.5 eV of the Fermi level the density of states, per eV and atom and averaged over about 0.1 eV, is highest (2.97) at the upper end of that range. Within 1.5 eV of the Fermi level it is lowest (0.41) at −0.05 eV.", "The remaining notes are on the crystal's structure and ground state.", "The crystal lies 26 meV per atom above another structure of this formula, one from our own calculations in space group I4/mmm.", "Another structure of this formula, one from the Materials Project in space group Pm-3m, lies 7 meV per atom below the crystal."]}, "run_times": {"this_property": ["Our DFT code, r²SCAN single point with density of states (8 atoms, 6×6×6 k-mesh, 11×11×11 k-mesh for the density of states): 38 s on 16 vCPUs (Intel Xeon)."]}}